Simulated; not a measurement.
{"formula": "Ba5Ta4O15", "space_group": "P-3m1", "property": "point defect", "of": {"defect": "K on Ba's site", "site": ["Ba", "1a", 0, 0, 0]}, "method": {"name": "DD-RSH-CAM supercell at one k-point, with the atoms held where r²SCAN left them after a search in PBEsol, and corrected for its size", "program": "VASP 6.6.1, with our DFT code for the band gap and the permittivities, and pydefect 0.10.1 for the correction", "known_error": "Four deep acceptors' levels were 0.4 to 1.2 eV deeper than measured."}, "notes": ["Charges from +1 to −1 were calculated, in a supercell of 72 atoms whose images lie 10.0 Å apart. There, at one mean-value k-point, away from Γ, VASP relaxed nine defect structures with PBEsol, and then, with r²SCAN, the best at each charge that the defect held. A relaxation stops, often at its first step in the second functional, once it is predicted to gain under 4 meV more in the first or 8 meV in the second, and that gain is counted. One that runs out of steps may have up to 50 meV left. The size correction (after Kumagai and Oba) uses a static permittivity of 19 to 49 by axis. Of three sites it is on the one that is lowest at a charge of −1, by 0.22 and 0.29 eV in PBEsol. Its other charges were started only there, and on another site its levels may differ.", "This K has no valence electron left to give once the defect's charge is −1, so at +1 the further holes are on the host's atoms, some of which may have formed a new bond. Only the nearest neighbours are listed, so longer bonds may be left out.", "The remaining notes are on the crystal's structure and ground state.", "In a wide-gap oxide of Ti, V, Nb, Ta, Mo or W, the gap in r²SCAN is typically 0 to 15% below the measured edge of absorption, by our tests.", "With spin–orbit coupling a gap in r²SCAN is usually too narrow, so it needn't be nearer the real one than the gap without."], "caution": "Some of these results are doubtful; see the notes after them.", "structure": {"cell": {"a": 5.8, "c": 11.85}, "sites": [["Ba", "1a", 0, 0, 0], ["Ba", "2d", "1/3", "2/3", 0.2114], ["Ba", "2d", "1/3", "2/3", 0.5681], ["Ta", "2c", 0, 0, 0.3137], ["Ta", "2d", "1/3", "2/3", 0.8962], ["O", "3e", 0.5, 0, 0], ["O", "6i", 0.1633, 0.8367, 0.3859], ["O", "6i", 0.1689, 0.8311, 0.8093]], "relaxed_in": "r²SCAN", "starting_structure": "a measured one from the Crystallography Open Database"}, "values": {"host_band_gap_eV": 5.64, "stable_charges": [1, 0, -1], "further_charges_may_be_stable": true, "transition_levels": [{"charges": "+1/0", "above_valence_band_eV": 0.25, "below_conduction_band_eV": 5.39}, {"charges": "0/-1", "above_valence_band_eV": 1.56, "below_conduction_band_eV": 4.08}]}, "ground_state": {"method": "r²SCAN", "program": "our DFT code", "energy_above_hull_meV_per_atom": 0, "magnetic_order": "none"}, "notes_on_the_results": {"notes": ["VASP then ran DD-RSH-CAM on three of the defect's structures and on the perfect cell, with the atoms held. Those are the states that were stable in r²SCAN or might become so, and the hybrid hasn't tested any other charge. The valence-band top is the perfect cell's highest level, moved by r²SCAN's step from its k-point to the true top, and the gap of 5.6 eV is DD-RSH-CAM's by our DFT code. These values leave out spin–orbit coupling, which narrows the ground state's gap by 0.11 eV. DD-RSH-CAM's share of exact exchange falls from 100% at short range to 23% at long range, which is the inverse of the crystal's electronic permittivity, and is half way between at 0.3 Å. Where a band edge is made of d levels whose shell isn't full, DD-RSH-CAM's gap can be far too wide: by 1 to 3 eV in the monoxides from MnO to NiO (Liu et al., 2020, J. Phys.: Condens. Matter 32, 015502). In our tests it is 0.7 eV too wide in TiO₂, whose shell is empty, and in LiCoO₂, whose cobalt has no moment, it is 6.5 eV where HSE06 gives 4.2.", "As the Fermi level rises through the gap, the defect's charge goes from +1 to 0, then −1. (+1/0) lies 0.25 eV above the valence-band top and 5.39 eV below the conduction-band bottom. (0/−1) lies 1.56 eV above the valence-band top and 4.08 eV below the conduction-band bottom.", "Counting from the valence-band top, the study from r²SCAN's energies, in HSE06's gap of 4.5 eV, has (0/−1) at 0.84 eV. That puts (0/−1) 3.69 eV below HSE06's conduction-band bottom. That study's energy at a charge of 0 isn't plain r²SCAN's, whose self-interaction tends to spread a carrier. The trapped hole's energy is taken from its orbital, as calculated in the same structure without that carrier.", "At a charge of −1, it has 12 O at 2.86 to 2.93 Å, where Ba had 12 O at 2.83 to 2.90 Å. At a charge of 0, with one unpaired electron and 84% of the atoms' spin on two O, it has 12 O at 2.82 to 2.95 Å, where Ba had 12 O at 2.83 to 2.90 Å. At a charge of +1, it has 11 O at 2.53 to 2.97 Å, where Ba had 12 O at 2.83 to 2.90 Å (of which 1 O is now 3.21 Å away), and one O atom has moved 0.9 Å off its site.", "At a charge of +1, DD-RSH-CAM leaves a force of 2.1 eV/Å, net of any in the perfect cell, on an atom, so that state might gain up to some tenths of an eV by relaxing. With self-interaction taken out, the study in r²SCAN traps a hole 0.84 eV from the valence-band top, at a charge of 0. Methods can differ by half an eV or more on such a carrier, even on one structure.", "No starting structure put a second hole into the first one's distortion, so a state with two may lie lower than any here, which would deepen its level or add one.", "In the study in r²SCAN, the last hole at a charge of +1 is bound hardly more deeply, if at all, than one that traps itself in the perfect crystal, which gains 0.68 eV with its self-interaction avoided. So it may belong or pass to the host, and that charge may not be stable."]}, "run_times": {"this_property": ["Our DFT code, r²SCAN DFPT permittivity and Born charges with their ground state (24 atoms, 36 k-points, further k-points of its own for the field's response): 17 s on 16 vCPUs (AMD EPYC).", "Our DFT code, RPA@r²SCAN dielectric matrix at one q-point with its ground state (24 atoms, 4 k-points, 1,440 empty bands, 150 eV screening cutoff): 47 s on 16 vCPUs (AMD EPYC).", "Our DFT code, DD-RSH-CAM single point (24 atoms, 36 k-points): 75 s on 16 vCPUs (AMD EPYC).", "Our DFT code, DD-RSH-CAM's screened stand-in single point with band energies (24 atoms, 36 k-points, bands at 1 k-point): 88 s on 16 vCPUs (AMD EPYC).", "Our DFT code, HSE06 single point with band energies (24 atoms, 36 k-points, bands at 1 k-point): 71 s on 16 vCPUs (AMD EPYC).", "Our DFT code, r²SCAN single point with band energies (24 atoms, 75 k-points, bands at 4 k-points): 15 s on 4 vCPUs (AMD EPYC).", "Our DFT code, r²SCAN DFPT Γ-point phonons, permittivity and Born charges with their ground state (24 atoms, 36 k-points, further k-points of its own for the field's response): 56 s on 16 vCPUs (AMD EPYC).", "pydefect, finite-size charge corrections, 15 runs: 2 to 4 s each on 4 vCPUs, summing to 34 s.", "Its runs, timed or not, include those on the perfect crystal, and the semilocal search for the defect's structures."]}}